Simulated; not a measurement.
{"formula": "CuN4O10", "space_group": "P2_1/m", "property": "relaxed structure and formation energy", "method": {"name": "r²SCAN+rVV10", "program": "dft", "known_error": "On layered crystals in our tests, it missed measured formation enthalpies by 0.08 eV per atom and volumes by 1.9% on average. Its competing phases and elements may have used any of our builds. Put on one zero, their energies agreed within 0.13 meV per atom in nine of ten, but about one magnetic run in fifty ended in another state."}, "notes": ["The hull is built from a list of measured and predicted phases of these elements, in the same method. Most of those were relaxed by a learned potential and then loosely by DFT, which in a few left the potential's cell as it was.", "In our tests the cohesive energies of 22 transition metals missed by 0.4 eV per atom on average, and a compound carries its elements' errors in proportion.", "A label such as N1 counts that element's sites, in the structure's order.", "The formation energy is relative to fcc Cu, N₂ molecules and O₂ molecules.", "Our list of phases has no other structure of this formula, so none was compared.", "r²SCAN binds monovalent Cu in oxides too weakly against divalent Cu and the metal, by about 0.1 eV for each Cu atom in our test against measurement. So it makes Cu₂O unstable against CuO and Cu, though the real one is stable.", "Without a U, the gap in r²SCAN+rVV10 of a compound with moments on an open d shell can be several times too narrow.", "r²SCAN+rVV10 can choose the wrong magnetic order, or give one to a crystal that really has none."], "structure": {"cell": {"a": 4.627, "b": 10.982, "c": 6.886, "beta": 99.91}, "sites": [["Cu", "2a", 0, 0, 0], ["N", "2e", 0.1392, 0.25, 0.0649], ["N", "2e", 0.6593, 0.25, 0.4282], ["N", "4f", 0.4892, 0.5604, 0.2854], ["O", "2e", 0.265, 0.25, 0.9241], ["O", "2e", 0.882, 0.25, 0.5104], ["O", "4f", 0.0686, 0.1531, 0.1467], ["O", "4f", 0.2234, 0.5915, 0.2174], ["O", "4f", 0.3881, 0.5196, 0.7941], ["O", "4f", 0.3866, 0.1145, 0.5645]], "relaxed_in": "r²SCAN+rVV10", "before_relaxation": {"source": "a calculated one from the Open Quantum Materials Database", "space_group": "P2_1/m", "cell": {"a": 4.485, "b": 10.856, "c": 6.757, "beta": 100.06}, "sites": [["Cu", "2a", 0, 0, 0], ["N", "2e", 0.153, 0.25, 0.0724], ["N", "2e", 0.6727, 0.25, 0.4224], ["N", "4f", 0.4902, 0.5636, 0.2917], ["O", "2e", 0.2932, 0.25, 0.9315], ["O", "2e", 0.9012, 0.25, 0.5207], ["O", "4f", 0.0732, 0.1519, 0.1548], ["O", "4f", 0.2164, 0.5975, 0.2191], ["O", "4f", 0.382, 0.5182, 0.7894], ["O", "4f", 0.3832, 0.1171, 0.5505]]}}, "values": {"formation_energy_eV_per_atom": -0.325, "energy_above_hull_meV_per_atom": 16, "cohesive_energy_eV_per_atom": 3.78, "band_gap_eV": 1.66, "gap_is_direct": false, "least_direct_gap_eV": 1.71, "density_g_per_cm3": 2.69, "volume_Å3_per_atom": 11.49, "magnetic_order": "antiferromagnetic", "kind_of_order_is_decided_in_this_method": true, "net_moment_μB_per_formula_unit": 0.0, "dimensions_of_bonding": 2, "is_polar": false, "nearest_neighbours_Å": {"N–O": 1.09, "Cu–O": 1.95}, "neighbours": {"Cu": "6 O (2 at 1.95, 2 at 1.96 and 2 at 2.48 Å) [CuO₆ octahedron, uneven bonds, angles 73 to 107°; 2 more O at 2.95 Å]", "N1 and N3": "3 O at 1.21 to 1.28 Å", "N2": "1 O at 1.09 Å", "O1 and O2": "1 N at 1.09 to 1.21 Å", "O3 and O4": "1 N at 1.27 to 1.28 Å and 1 Cu at 1.95 to 1.96 Å (N–O–Cu 119 to 121°)", "O5": "1 N at 1.22 Å and 1 Cu at 2.48 Å (N–O–Cu 129°)", "O6": "1 N at 1.24 Å"}, "lowest_mixture_of_other_formulas": [{"formula": "Cu(NO3)2", "space_group": "Pmn2_1", "share_of_atoms": 0.6, "formation_energy_eV_per_atom": -0.413, "structure_is_from": "the Materials Project"}, {"formula": "N2O4", "space_group": "Im-3", "share_of_atoms": 0.4, "formation_energy_eV_per_atom": -0.233, "structure_is_from": "the Materials Project"}], "energy_above_that_mixture_meV_per_atom": 16}, "notes_on_the_results": {"notes": ["DFT reaches this structure both by itself and after a learned potential has taken the relaxation's first steps. No distortion of lower symmetry was looked for, except any that an order of spins or orbitals brings, so the crystal may be unstable against one.", "Through its 6 O, Cu shares corners with 6 N. Through their 3 O, N1 and N3 each share corners with 2 Cu. Through its 1 O, N2 shares no corner.", "The strongest bonds, judged by their lengths, form layers and separate NO groups, and the shortest contact between those is N–O at 2.26 Å.", "The band gap is indirect, from the zone-boundary point k = (0.5, 0, −0.5) to the zone-boundary point k = (0, 0.5, 0.5). The least direct gap lies at the zone-boundary point k = (0.5, 0.5, −0.5). Here k is in the reciprocal axes of the conventional cell."]}, "run_times": {"relaxation_and_ground_state": ["The learned potential PET-MAD, first guess at the structure, which DFT may not use (30 atoms): 14 s on 4 vCPUs (Intel Xeon).", "r²SCAN+rVV10 single point, 18 runs (spin-polarised): from 7 s (30 atoms, 24 k-points, light settings) to 30 s (60 atoms, 12 k-points, light settings) on 16 vCPUs (Intel Xeon), summing to 4.2 min.", "r²SCAN+rVV10 single point (30 atoms, 24 k-points, light settings): 16 s on 4 vCPUs (Intel Xeon).", "r²SCAN+rVV10 relaxation, 4 runs (30 atoms, spin-polarised): from 30 s (24 k-points, 11 steps) to 80 s (120 k-points, 5 steps) on 16 vCPUs (Intel Xeon), summing to 3.0 min.", "r²SCAN+rVV10 single point with band energies, 2 runs (30 atoms, 120 k-points, spin-polarised): 57 s (bands at 138 k-points) and 57 s (bands at 85 k-points) on 16 vCPUs (Intel Xeon).", "Together these used 2.4 vCPU-hours."]}}